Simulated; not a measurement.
{"formula": "Ba6AuP2I3", "space_group": "C2/m", "property": "electric field gradients and quadrupole couplings", "method": {"name": "r²SCAN+rVV10", "program": "dft", "known_error": "In our tests on 74 crystals, none a known magnet or with a U, 83 quadrupole couplings lay typically 10% from the measured ones, but small ones can be far off, and in four salts with nearly degenerate d orbitals Fe's Mössbauer splittings were mostly 1.6 to 3 times too large."}, "notes": ["The gradients are for atoms at rest. Vzz is the tensor's principal value of largest size. A coupling is the size of eQVzz/h, for the isotope's tabulated quadrupole moment Q (Stone, IAEA, INDC(NDS)-0833, 2021). A site's number counts its element's sites in the structure's order. The gradients are calculated with harder PAW data than usual, which can change the gradients at elements other than Au by about a tenth.", "Spin–orbit coupling is left out, which can move the gradients at and beside Au and I. In our tests it moved some heavy elements' by next to nothing, and Bi's in Bi₂Se₃ by over half.", "At Ba1, Ba2, P, I1 and I2, a coarser mesh of k-points may change the gradient by up to a quarter, or by 0.04 × 10²¹ V/m² where it is small.", "The gradients are those of the magnetic state, whose order, uneven filling of the orbitals or slight distortion can give a site a gradient or an asymmetry that the structure's symmetry forbids. Where it makes a site's atoms differ, the largest is given. An NQR line leaves out the hyperfine field of that order, which would split it.", "The remaining notes are on the crystal's structure and ground state.", "r²SCAN+rVV10 can give a metal moments that are too large, or that the real one lacks, and can choose the wrong order."], "caution": "Some of these results are doubtful; see the notes after them.", "values": {"sites": {"Ba1": {"Vzz_1e21_V_per_m2": 2.14, "asymmetry": 0.69, "isotope": "137Ba", "quadrupole_coupling_size_MHz": 12.2, "highest_NQR_line_MHz": 6.57}, "Ba2": {"Vzz_1e21_V_per_m2": 5.56, "asymmetry": 0.52, "isotope": "137Ba", "quadrupole_coupling_size_MHz": 31.7, "highest_NQR_line_MHz": 16.6}, "P": {"Vzz_1e21_V_per_m2": 1.05, "asymmetry": 0.17}, "I1": {"Vzz_1e21_V_per_m2": 2.01, "asymmetry": 0.55, "isotope": "127I", "quadrupole_coupling_size_MHz": 33.4, "highest_NQR_line_MHz": 9.53}, "I2": {"Vzz_1e21_V_per_m2": 1.99, "asymmetry": 0.82, "isotope": "127I", "quadrupole_coupling_size_MHz": 33.1, "highest_NQR_line_MHz": 9.01}}}, "structure": {"cell": {"a": 8.309, "b": 13.984, "c": 8.741, "beta": 108.24}, "sites": [["Ba", "4i", 0.2796, 0, 0.7939], ["Ba", "8j", 0.2397, 0.1684, 0.2053], ["Au", "2a", 0, 0, 0], ["P", "4g", 0, 0.3294, 0], ["I", "2d", 0, 0.5, 0.5], ["I", "4h", 0, 0.1676, 0.5]], "relaxed_in": "r²SCAN+rVV10", "starting_structure": "a calculated one from the Alexandria database"}, "ground_state": {"method": "r²SCAN+rVV10", "program": "dft", "energy_above_hull_meV_per_atom": 40, "magnetic_order": "ferromagnetic", "kind_of_order_is_decided_in_this_method": false}, "notes_on_the_results": {"notes": ["By Löwdin's projections, Au's d orbitals hold 9.68 electrons, and dxy + dx²−y² − (dxz + dyz)/2 − dz² is 0.00, with z along the axis of Vzz. These counts move charge from anions to cations, so they compare only between sites with like neighbours, and to about 0.03 electron. A positive imbalance makes Vzz more positive, but uneven p orbitals, which aren't counted, often outweigh it.", "Where the asymmetry is near 1, Vzz's sign and axis say little.", "The remaining notes are on the crystal's structure and ground state.", "The magnetic order is undecided, since a rougher run with opposed spins, which are slight within the atomic spheres, ended near or below parallel spins and wasn't followed up.", "The ground state's bands, in r²SCAN+rVV10, touch or overlap only slightly, and that functional can close a real gap.", "Spin–orbit coupling takes the ground state's density of states at the Fermi level from 0.16 to 0.12 per eV per atom."]}, "run_times": {"this_property": ["r²SCAN+rVV10 single point with electric field gradients, 2 runs (12 atoms, spin-polarised, 800 eV cutoff): 3.6 min (192 k-points) and 5.6 min (448 k-points) on 16 vCPUs (Intel Xeon).", "r²SCAN+rVV10 single point (12 atoms, 192 k-points, spin-polarised): 2.2 min on 16 vCPUs (Intel Xeon).", "Together these used 3.0 vCPU-hours."]}}